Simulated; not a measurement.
{"formula": "Si2ON2", "space_group": "Cmc2_1", "property": "the elastic constants, and the bulk, shear and Young's moduli", "method": {"name": "small strains, starting from the crystal as relaxed in LDA", "program": "our DFT code", "run_in": "LDA", "as_run": ["Our DFT code strained the relaxed crystal, in LDA."], "in_general": "The cell is strained slightly along each independent direction, its atoms are relaxed, and the elastic constants are read from the stresses, in the ground state's own method and magnetic order. The moduli are Hill's means for a dense polycrystal at 0 K. They say how a perfect crystal gives at first, and nothing of when it yields or breaks. Our DFT code, VASP or ABINIT gives the forces and stresses, and our own scripts fit the constants to them. Outside our DFT code they also relax the atoms, and they correct VASP's stress for its cutoff."}, "notes": ["Our DFT code strained the relaxed crystal, in LDA."], "values": {"bulk_modulus_in_GPa": 128, "shear_modulus_in_GPa": 94, "Young's_modulus_in_GPa": 227}, "structure": {"cell": {"a": 8.86, "b": 5.482, "c": 4.833}, "sites": [["Si", "8b", 0.1767, 0.1509, 0], ["O", "4a", 0, 0.2107, 0.0523], ["N", "8b", 0.2185, 0.1238, 0.655]], "relaxed_in": "LDA", "starting_structure": "a measured one from the Crystallography Open Database"}, "notes_on_the_results": {"notes": ["Elastic constants in GPa (atoms relaxed under strains of about 1%, x along a and y in the plane of a and b): C₁₁ = 305, C₁₂ = 76.1, C₁₃ = 49.5, C₂₂ = 233, C₂₃ = 31.8, C₃₃ = 315, C₄₄ = 136, C₅₅ = 57.7, C₆₆ = 73.9.", "A polycrystal, by Hill's mean: bulk modulus 128 GPa, shear modulus 94.3 GPa, Young's modulus 227 GPa, Poisson's ratio 0.21."]}, "run_times": {"this_calculation": ["Our DFT code, LDA relaxation in a fixed cell for the elastic constants, 7 runs (10 atoms, 160 k-points): from 8 s (1 step) to 22 s (5 steps) on 4 vCPUs (AMD EPYC), summing to 1.8 min."]}}